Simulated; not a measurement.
{"formula": "CeBe13", "space_group": "Fm-3c", "property": "magnetic ground state among collinear orders", "method": {"name": "r²SCAN", "program": "dft", "known_error": "On compounds of Ce, Yb and the actinides in our tests, it told rightly whether a magnet has a net moment or is an antiferromagnet in 29 of 41, and gave moments to 30 of 43 that have no magnetic order."}, "notes": ["The moments are spins alone, and a site's is that within a sphere whose radius is about 0.4 of its atom's shortest bond.", "The polarisation is averaged over about 0.1 eV.", "r²SCAN leaves the 4f electron of trivalent Ce at the Fermi level, which can make an insulator a metal. A partly filled 4f shell has several states in r²SCAN, and a calculation can end in one that is up to 0.1 eV per atom above the lowest.", "r²SCAN can give a metal moments that are too large, or that the real one lacks, and can choose the wrong order.", "The moment on Ce is the spin alone, without the orbital moment, which opposes the spin and is usually larger."], "caution": "Some of these results are doubtful; see the notes after them.", "structure": {"cell": {"a": 10.303}, "sites": [["Ce", "8a", 0.25, 0.25, 0.25], ["Be", "8b", 0, 0, 0], ["Be", "96i", 0, 0.1133, 0.1756]], "relaxed_in": "r²SCAN", "starting_structure": "a measured one from the Crystallography Open Database"}, "values": {"magnetic_order": "ferromagnetic", "kind_of_order_is_decided_in_this_method": false, "net_moment_μB_per_formula_unit": 0.82, "magnetisation_T": 0.07, "site_moments_μB": {"Ce": 0.69}, "spin_polarisation_at_fermi_level_percent": 48, "list_of_orders_from_another_structure_or_filling": [{"order": "spins opposed in 2/3 of the Ce–Ce pairs at 5.14 Å", "energy_meV_per_magnetic_atom": -42}, {"order": "spins opposed in all of the Ce–Ce pairs at 5.14 Å", "energy_meV_per_magnetic_atom": -13.7}, {"order": "spins opposed in half of the Ce–Ce pairs at 5.14 Å", "energy_meV_per_magnetic_atom": -8.3}, {"order": "parallel spins", "energy_meV_per_magnetic_atom": 0}]}, "ground_state": {"method": "r²SCAN", "program": "dft", "energy_above_hull_meV_per_atom": 0}, "notes_on_the_results": {"notes": ["By their coarse meshes of k-points, the list's energies can be several meV off.", "The magnetic order is undecided, since the lowest states are too close to rank with confidence. One of them has opposed spins and no net moment, and the values are for another.", "This is the lowest state found from six collinear starts. The list's distances and energies, per Ce, are from rougher runs with fewer k-points, on the structure to which parallel spins first relaxed. With the two compared states relaxed and with the full k-points, the best other state lies 1.0 meV per Ce higher. The list leaves out further states, from +9.5 up.", "Parallel spins gain 51 meV per Ce by a distortion that changes the crystal's symmetry, to which an opposed order led, and the comparison allows for that. Much of that gain may come from another filling of the f orbitals, and not from the atoms' moves.", "The list is from before parallel spins gained 51 meV per Ce, so its differences hold much of that gain, and aren't couplings of the spins."]}}